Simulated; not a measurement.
{"formula": "YNiAl4", "space_group": "Pmma", "property": "relaxed structure and formation energy", "method": {"name": "r²SCAN", "program": "dft", "known_error": "On alloys and other crystals with few anions or none in our tests, it missed measured formation enthalpies by 0.05 eV per atom and volumes by 1.5% on average. Its competing phases and elements may have used any of our builds. Put on one zero, their energies agreed within 0.13 meV per atom in nine of ten, but about one magnetic run in fifty ended in another state."}, "notes": ["A learned potential took the relaxation's first steps, and DFT finished it. No distortion of lower symmetry was looked for, except any that an order of spins or orbitals brings, so the crystal may be unstable against one.", "The hull is built from a list of measured and predicted phases of these elements, in the same method. Most of those were relaxed by a learned potential and then loosely by DFT, which in a few left the potential's cell as it was.", "In our tests the cohesive energies of 22 transition metals missed by 0.4 eV per atom on average, and a compound carries its elements' errors in proportion.", "The states at the Fermi level are averaged over about 0.1 eV.", "A label such as Al1 counts that element's sites, in the structure's order.", "The formation energy is relative to hcp Y (ferromagnetic in r²SCAN, unlike the real metal; the moments lower that metal by about 40 meV per Y atom), ferromagnetic fcc Ni and fcc Al."], "structure": {"cell": {"a": 7.658, "b": 3.946, "c": 6.76}, "sites": [["Y", "2e", 0.25, 0, 0.3755], ["Ni", "2e", 0.25, 0, 0.8119], ["Al", "2a", 0, 0, 0], ["Al", "2f", 0.25, 0.5, 0.0428], ["Al", "4j", 0.0711, 0.5, 0.6888]], "relaxed_in": "r²SCAN", "before_relaxation": {"source": "a calculated one from the Alexandria database", "space_group": "Pmma", "cell": {"a": 7.74, "b": 3.958, "c": 6.784}, "sites": [["Y", "2e", 0.25, 0, 0.374], ["Ni", "2e", 0.25, 0, 0.8104], ["Al", "2a", 0, 0, 0], ["Al", "2f", 0.25, 0.5, 0.0432], ["Al", "4j", 0.0705, 0.5, 0.6871]]}}, "values": {"formation_energy_eV_per_atom": -0.518, "energy_above_hull_meV_per_atom": 64, "cohesive_energy_eV_per_atom": 4.37, "band_gap_eV": 0.0, "states_at_fermi_level_per_eV_per_atom": 0.46, "unenhanced_sommerfeld_coefficient_mJ_per_K2_per_mol_of_atoms": 1.09, "density_g_per_cm3": 4.15, "volume_Å3_per_atom": 17.03, "magnetic_order": "none", "dimensions_of_bonding": 3, "is_polar": false, "nearest_neighbours_Å": {"Ni–Al": 2.3, "Y–Ni": 2.95}, "neighbours": {"Y": "1 Ni at 2.95 Å and 12 Al (2 at 2.99, 6 at 3.18 and 4 at 3.20 Å)", "Ni": "8 Al (2 at 2.30, 2 at 2.52 and 4 at 2.54 Å) and 1 Y at 2.95 Å", "Al1": "2 Ni at 2.30 Å (180° apart), 8 Al (4 at 2.76 and 4 at 2.93 Å) and 2 Y at 3.18 Å [distorted cuboctahedron]", "Al2": "2 Ni at 2.52 Å, 8 Al (6 at 2.76 and 2 at 3.06 Å) and 2 Y at 2.99 Å [distorted cuboctahedron]", "Al3": "2 Ni at 2.54 Å, 6 Al at 2.74 to 3.06 Å and 4 Y (2 at 3.18 and 2 at 3.20 Å)"}, "shortest_distances_of_other_pairs_Å": {"Y–Y": 3.95, "Ni–Ni": 3.95}, "lowest_mixture_of_other_formulas": [{"formula": "YNi3Al9", "space_group": "R32", "share_of_atoms": 0.433, "formation_energy_eV_per_atom": -0.553, "structure_is_by_analogy": true}, {"formula": "YAl2", "space_group": "Fd-3m", "share_of_atoms": 0.4, "formation_energy_eV_per_atom": -0.581, "structure_is_from": "the Materials Project"}, {"formula": "Ni2Al3", "space_group": "P-3m1", "share_of_atoms": 0.167, "formation_energy_eV_per_atom": -0.64, "structure_is_from": "the Materials Project"}], "energy_above_that_mixture_meV_per_atom": 61}, "measured": ["Measured on YAl4Ni (Cmcm): formation enthalpy -327 kJ/mol (high-temperature direct synthesis calorimetry)."], "notes_on_the_results": {"notes": ["The crystal lies 64 meV per atom above another structure of this formula, one from the Materials Project in space group Cmcm. That structure has a formation energy of −0.582 eV per atom and 17.1 Å³ per atom, and is listed with 12 atoms in its primitive cell. On its own mesh of k-points, that structure's gap is zero in r²SCAN. The Materials Project or the COD lists a sample in that space group.", "No lower state came from starting with parallel or opposed spins. The first, coarse run had moments, which died in the relaxation."]}, "run_times": {"relaxation_and_ground_state": ["The learned potential PET-OMat, first guess at the structure, which DFT may not use (12 atoms): 8 s on 4 vCPUs (AMD EPYC).", "r²SCAN single point, 7 runs (12 atoms): from 12 s (168 k-points, light settings) to 41 s (168 k-points, spin-polarised, light settings) on 4 vCPUs (Intel Xeon), summing to 2.7 min.", "r²SCAN single point, 5 runs: from 6 s (12 atoms, 450 k-points) to 22 s (24 atoms, 96 k-points, spin-polarised, light settings) on 16 vCPUs (Intel Xeon), summing to 76 s.", "r²SCAN relaxation, 3 runs (12 atoms): from 10 s (450 k-points, 3 steps) to 22 s (200 k-points, spin-polarised, 5 steps) on 16 vCPUs (Intel Xeon), summing to 51 s.", "r²SCAN single point with band energies (12 atoms, 224 k-points, bands at 210 k-points): 20 s on 16 vCPUs (Intel Xeon).", "Together these used 50 vCPU-minutes."]}}